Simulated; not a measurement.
{"formula": "PoAt2Br6", "space_group": "C2/c", "property": "relaxed structure and formation energy", "method": {"name": "r²SCAN+rVV10", "program": "dft", "known_error": "On crystals of molecules or chains in our tests, it missed measured formation enthalpies by 0.07 eV per atom and volumes by 3% on average."}, "notes": ["A learned potential took the relaxation's first steps, and DFT finished it. No distortion of lower symmetry was looked for, except any that an order of spins or orbitals brings, so the crystal may be unstable against one.", "The values with spin–orbit coupling rest on a further run, with no atom moved. All the others leave it out.", "The hull is built from a list of measured and predicted phases of these elements, in the same method. Most of those were relaxed by a learned potential and then loosely by DFT, which in a few left the potential's cell as it was.", "The density takes Po's mass number as 209.", "A label such as Br1 counts that element's sites, in the structure's order.", "Our list of phases has no other structure of this formula, so none was compared.", "Nearly all the compounds of At and Po from which the hull is built are copies of like elements' compounds, so a missing competing phase is likelier than usual.", "Spin–orbit coupling, left out unless a result names it, is strong in At. In our r²SCAN tests it raised four astatides' formation energies by 0.2 eV per At atom, lowered KAtF₄'s by as much, and narrowed the astatides' gaps by up to 0.9 eV.", "Its two gaps alone don't show whether spin–orbit coupling has inverted the bands.", "Without spin–orbit coupling, the gap in r²SCAN+rVV10 of a compound of Pb, Bi or Po can be far wider than the real one, as it is in PbTe and Bi₂Te₃.", "With spin–orbit coupling a gap in r²SCAN+rVV10 is usually too narrow, unless the bands are inverted, so it needn't be nearer the real one than the gap without."], "values": {"formation_energy_eV_per_atom": -0.304, "energy_above_hull_meV_per_atom": 39, "band_gap_eV": 1.25, "gap_is_direct": false, "least_direct_gap_eV": 1.26, "density_g_per_cm3": 5.21, "volume_Å3_per_atom": 39.25, "magnetic_order": "none", "formation_energy_with_spin_orbit_eV_per_atom": -0.297, "band_gap_with_spin_orbit_eV": 0.15, "least_direct_gap_with_spin_orbit_eV": 0.17, "dimensions_of_bonding": 1, "is_polar": false, "nearest_neighbours_Å": {"Po–Br": 2.61, "At–Br": 2.77}, "neighbours": {"Po": "6 Br (2 at 2.61, 2 at 2.82 and 2 at 3.04 Å) [PoBr₆ octahedron, uneven bonds, angles 79 to 97°]", "At": "2 Br at 2.77 and 2.79 Å (177° apart)", "Br1": "2 Po at 2.82 and 3.04 Å (101° apart)", "Br2": "1 Po at 2.61 Å", "Br3": "2 At at 2.77 and 2.79 Å (90° apart)"}, "lowest_mixture_of_other_formulas": [{"formula": "PoBr4", "space_group": "Pnnm", "share_of_atoms": 0.556, "formation_energy_eV_per_atom": -0.515, "structure_is_by_analogy": true}, {"formula": "AtBr", "space_group": "Cmcm", "share_of_atoms": 0.444, "formation_energy_eV_per_atom": -0.13, "structure_is_by_analogy": true}], "energy_above_that_mixture_meV_per_atom": 39}, "structure": {"cell": {"a": 14.041, "b": 12.993, "c": 7.839, "beta": 98.85}, "sites": [["Po", "4e", 0, 0.0878, 0.25], ["At", "8f", 0.1383, 0.5002, 0.1543], ["Br", "8f", 0.1106, 0.0751, 0.9795], ["Br", "8f", 0.119, 0.2245, 0.407], ["Br", "8f", 0.1335, 0.3481, 0.9014]], "relaxed_in": "r²SCAN+rVV10", "before_relaxation": {"source": "a guess, made by putting other elements into another crystal's structure, with its cell estimated from like compounds, by learned potentials and a fit to DFT's volumes", "space_group": "C2/c", "cell": {"a": 14.868, "b": 13.261, "c": 7.836, "beta": 98.66}, "sites": [["Po", "4e", 0, 0.0849, 0.25], ["At", "8f", 0.1386, 0.4994, 0.1581], ["Br", "8f", 0.1053, 0.0746, 0.9824], ["Br", "8f", 0.111, 0.2155, 0.4103], ["Br", "8f", 0.1357, 0.3538, 0.9064]]}}, "notes_on_the_results": {"notes": ["Through its 6 Br, Po shares edges with 2 Po. That count leaves out At.", "The strongest bonds, judged by their lengths, form chains, and the shortest contact between those is Br–Br at 3.62 Å.", "The formation energy is relative to simple cubic Po, solid At₂ (a calculated form, as the solid has never been made) and solid Br₂.", "The relaxed crystal is itself among the listed phases, one built by analogy with a form of CeI₂Br₆.", "Polonium and astatine have no stable isotopes, so this crystal is radioactive.", "No moments survive from a start with parallel spins.", "The band gap is indirect, from Γ to the zone-boundary point k = (0.5, 0.5, 0). The least direct gap lies at the zone-boundary point k = (0.5, 0.5, 0). Here k is in the reciprocal axes of the conventional cell."]}, "run_times": {"relaxation_and_ground_state": ["The learned potential PET-MAD, first guess at the structure, which DFT may not use (18 atoms): 13 s on 4 vCPUs (AMD EPYC).", "r²SCAN+rVV10 single point (18 atoms, 12 k-points, spin-polarised): 51 s on 16 vCPUs (Intel Xeon).", "r²SCAN+rVV10 single point (18 atoms, 8 k-points): 33 s on 4 vCPUs (Intel Xeon).", "r²SCAN+rVV10 relaxation, unconverged (18 atoms, 12 k-points, 31 steps): 6.6 min on 16 vCPUs (Intel Xeon).", "r²SCAN+rVV10 relaxation, 2 runs (18 atoms, 2 steps): 30 s (18 k-points) and 62 s (60 k-points) on 16 vCPUs (Intel Xeon).", "r²SCAN+rVV10 single point with band energies, 2 runs (18 atoms, 18 k-points): 26 s (bands at 28 k-points) and 41 s (bands at 58 k-points) on 16 vCPUs (Intel Xeon).", "r²SCAN+rVV10+SOC single point with band energies, 2 runs (18 atoms, 8 k-points): 4.6 min (bands at 11 k-points) and 77 min (with a search for the band edges over many further k-points) on 16 vCPUs (Intel Xeon).", "Together these used 25 vCPU-hours."]}}